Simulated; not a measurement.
{"step": "Hf(NH)I2* + H* → Hf(NH)I* + HI*", "face": "HfN(100)", "about": "Part of a network of reactions for the thermal atomic layer deposition of HfN on itself. The slab was cut from the crystal at rev-vdW-DF2's lattice (a = 4.529 Å), and is 6.9 Å thick, with its lowest 50% of atoms held and Hf and N outermost. In rev-vdW-DF2 it had the lowest surface energy of 6 endings with the film's own formula, of 6 low-index faces that aren't polar, each in its smallest cell. In rev-vdW-DF2's tests of this slab with Cl, CO and an adatom, a finer k-mesh than the energies' moved an energy of adsorption by up to 0.02 eV (1.1%), a wider cell (where the site was the same) by 0.01 eV (0.6%), and more held layers by 0.07 eV (3.0%), where the percentages are of those energies' mean size. Its low work function can bring the program's warning of density in the vacuum, but 7.5 Å more vacuum moved the energies of NH₃, NH₂ and Br by at most 0.001 eV (0.1% of their binding). Vibrations are taken on a rigid slab, so by the reduced mass the stretch of a bond to one of its N, other than H's, can be a quarter or more too low.", "method": "Plane-wave PAW DFT in our DFT code. rev-vdW-DF2 made the structures and vibrations, from starts that learned potentials proposed, and r²SCAN+rVV10, optB88-vdW and RPBE are single points on those structures. optB88-vdW is close kin to rev-vdW-DF2, so their agreement shows little, and RPBE has no dispersion, so it binds large fragments too weakly. A star marks what is adsorbed. Each fragment is alone in its cell on a clean face, where a film that grows is crowded and rough. Energies are electronic, with no zero-point energy unless they say so. The slab is Hf40N40, with its lowest 40 atoms held, in a cell of 1.03 nm² by 25 Å, with a dipole correction. Its k-mesh is 2×2 shifted for structures and 3×3 for energies, which are extrapolated from a Gaussian smearing of 0.2 eV. Each energy had a search for lower electronic states. rev-vdW-DF2's also tested for a magnet, and the other methods have spin only where it found one. Wavenumbers are with the slab held still, so by the reduced mass the stretch of a bond to one of its atoms is too low, by up to about half where that atom is much the lighter. Reactants and products are each at their lowest found, and apart, from runs that aren't among those timed here. Atoms count as bonded within 1.22 times the sum of their covalent radii plus 0.1 Å, and hollows of different stacking aren't told apart.", "search": "The learned potential PET-MAD began 36 scans and 80 guesses with the bonds half made, and refined the lowest, which it also tried at 24 other places. Another learned potential climbed from 32 copies of the lowest tops. DFT tried 2 of the lowest paths, and a lower one may exist. Moves between sites and conformers are taken to be faster than the step. One calculator jumped between all these structures, which is the likely cause of any warning on its trajectory's energy.", "known_errors": ["Against 15 barriers of small molecules on Ru, Rh, Ir and NiAl, derived from measurements (three are those of functionals that match molecular beams, one of them RPBE), the mean absolute error was 0.41 eV (46% of the mean size) in rev-vdW-DF2, 0.50 (55%) in r²SCAN+rVV10, 0.35 (39%) in optB88-vdW and 0.16 (18%) in RPBE. On average rev-vdW-DF2 put the 7 from the gas 0.56 eV (77%) too low, the 5 splittings on the surface 0.29 eV (31%) too low and the 3 recombinations 0.28 eV (22%) too high. In rev-vdW-DF2, 29 differences between them of over 0.2 eV (0.87 on average) were 58% off, and 86% had the right sign. So rev-vdW-DF2 missed our pass mark (0.2 eV and 25%, with differences under 50% off and 85% right in sign). RPBE met it. Trends between faces are barely tested. No measured case had a halogen, a precursor or a large ligand, or was on Mo or a silicide.", "In all 26 whole reactions that were checked against tabulated enthalpies (of metal halides, carbonyls and RuO₄), all four methods put the way from the gaseous precursor to the film too far uphill, by a mean 1.6 to 1.9 eV a molecule (47% to 57% of the mean size). Their spread doesn't show this error, and how it's shared among the steps is unknown.", "A random 162 steps were searched again on PET-MAD alone, about three times as hard and from another seed. In rev-vdW-DF2 its top was over 0.1 eV lower (about 14% of a typical barrier) in 24, and that much higher in 11. Only 10 of the lower ones were converged saddles that lead to the products, and those were at most 0.5 eV lower.", "As a test of the program alone, VASP made r²SCAN+rVV10 single points on the same structures for 1099 steps of smaller fragments without spin. Its barriers differed from our DFT code's by a mean 0.004 eV (0.6% of their mean size), and by at most 0.03."], "outcome": "The top is a saddle that was converged on DFT's forces, with a negative curvature along its mode. DFT relaxations from its two sides gave the structures before and after it. Those could stop at 0.05 eV/Å, so either may be a shelf and no true minimum. The saddle's mode hardly changes the reacting Hf–I or I–H distance, so it's mainly another motion, such as a turn, a slide or an approach to the slab.", "top_above_the_reactants_eV": {"r²SCAN+rVV10": 3.43, "optB88-vdW": 3.02, "RPBE": 3.02}, "rates": {"about": "By transition-state theory, at kT/h over the highest in free energy of the top and the two sides, with no tunnelling, diffusion or count of equivalent paths. Where two fragments meet, a constant is per site, and is to be multiplied by both coverages. The adsorbate's atoms vibrate harmonically on a rigid slab, with imaginary modes and those under 50 cm⁻¹ raised to that, which understates the entropy of what is loosely bound.", "°C": [200, 300, 400], "forward": {"rev-vdW-DF2_zero_point_change_to_the_top_eV": -0.05, "rev-vdW-DF2_prefactor_over_the_top_at_300_°C_per_s": "5.0e+13", "log10_rate_constant_per_s": {"rev-vdW-DF2": [-16.9, -11.5, -7.7], "r²SCAN+rVV10": [-22.4, -16.1, -11.6], "optB88-vdW": [-18.1, -12.5, -8.5], "RPBE": [-18.1, -12.5, -8.5], "range": [5.5, 4.6, 3.9], "range_without_RPBE": [5.5, 4.6, 3.9]}}}, "in_rev-vdW-DF2": {"apart": {"Hf(NH)I2*": "Hf to 4 Hf and 1 N; I to 1 Hf (×2); N to 1 Hf", "H*": "H to 1 Hf", "Hf(NH)I*": "Hf to 4 Hf and 1 N; I to 1 Hf; N to 1 Hf"}, "along_the_path": {"before": {"eV_against_the_top_on_the_structures_mesh": -4.01, "parting_Hf1–I2_Å": 2.95, "forming_I2–H6_Å": 3.34, "bonded": "Hf to 4 Hf and 1 N; I to 1 Hf (×2); N to 1 Hf; H to 1 Hf"}, "top": {"eV_against_the_top_on_the_structures_mesh": 0.0, "parting_Hf1–I2_Å": 5.29, "forming_I2–H6_Å": 1.68, "bonded": "Hf to 4 Hf and 1 N; I to 1 Hf (×2); N to 1 Hf"}, "after": {"eV_against_the_top_on_the_structures_mesh": -0.2, "parting_Hf1–I2_Å": 4.35, "forming_I2–H6_Å": 1.73, "bonded": "Hf to 4 Hf and 1 N; I to 1 Hf (×2); N to 1 Hf"}}, "at_the_top": {"bonds_to_the_slab_Å": {"Hf1–N(s)": [2.1], "Hf1–Hf(s)": [3.05, 3.07, 3.23, 3.26], "I2–Hf(s)": [3.07], "I3–Hf(s)": [3.28], "N4–Hf(s)": [2.11]}, "own_bonds_Å": {"Hf1–I3": 2.87, "Hf1–N4": 1.97, "N4–H5": 1.02, "I2–H6": 1.68}, "bader_charge_e": -0.58, "bader_charges_e": {"Hf1": 1.25, "I2": -0.04, "I3": -0.65, "N4": -1.45, "H5": 0.36, "H6": -0.06}, "work_function_eV": {"clean": 2.87, "with_it": 3.34}, "d_band_centre_of_the_bonded_atoms_when_clean_eV": 1.44, "largest_move_of_a_slab_atom_Å": 0.22, "wavenumbers_cm-1": "170i 16 23 31 44 48 73 87 126 161 164 255 302 435 543 635 1639 3424", "structure_Å": "Hf1 0.00 0.00 2.10; I2 3.21 -4.12 2.96; I3 1.86 1.92 3.14; N4 -1.85 0.66 2.15; H5 -2.44 0.92 2.95; H6 1.77 -4.94 3.27; Hf(s) 1.07 1.92 -0.04; Hf(s) 2.04 -1.21 -0.08; Hf(s) -2.10 0.88 0.07; Hf(s) -1.02 -2.26 -0.03; N(s) -0.04 -0.14 0.01; Hf(s) 3.04 -4.22 -0.11"}}, "notes": ["HI* has no energy, as it relaxed to H* + I*."], "notes_on_the_results": {"doubts": ["The minimum just before the top, with the reactants side by side, lies 1.01 eV below them apart, so the barrier from there is that much higher."]}, "run_times": ["a search for a fragment's poses with the learned potential PET-MAD (85 atoms): 386 s on 16 vCPUs (AMD EPYC).", "a search for a step's saddles with the learned potential PET-MAD (86 atoms): 2,201 s on 16 vCPUs (AMD EPYC).", "rev-vdW-DF2 search for a saddle and its ends in our DFT code, with the learned potential PET-MAD choosing the steps, 2 runs (86 atoms): 603 to 1,845 s each on 16 vCPUs (Intel Xeon).", "rev-vdW-DF2 relaxation of a slab in our DFT code (80 atoms): 41 s on 16 vCPUs (AMD EPYC).", "rev-vdW-DF2 single point on a slab in our DFT code, with a search for lower electronic states, 3 runs (80 to 86 atoms): 50 to 641 s each on 16 vCPUs (AMD EPYC, Intel Xeon).", "r²SCAN+rVV10 single point on a slab in our DFT code, with a search for lower electronic states, 2 runs (80 to 86 atoms): 185 to 656 s each on 16 vCPUs (AMD EPYC, Intel Xeon).", "optB88-vdW single point on a slab in our DFT code, with a search for lower electronic states, 2 runs (80 to 86 atoms): 68 to 100 s each on 16 vCPUs (AMD EPYC).", "RPBE single point on a slab in our DFT code, with a search for lower electronic states, 2 runs (80 to 86 atoms): 60 to 83 s each on 16 vCPUs (AMD EPYC, Intel Xeon).", "searches for saddles and their ends with a learned potential, and not DFT (86 atoms): 37 s on one shared H100.", "rev-vdW-DF2 force constants of an adsorbate by finite differences in our DFT code (86 atoms): 2,018 s on 16 vCPUs (Intel Xeon)."]}